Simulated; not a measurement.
{"material": "amorphous Ge₂₂Sb₂₀S₃₉Se₁₉", "family": "infrared chalcogenide glasses", "design": {"base": "S", "second": "Sb", "second_percent": 20, "third": "Ge", "third_percent": 22, "fourth": "Se", "fourth_percent": 19}, "nominal_atomic_percent": {"Ge": 22.0, "S": 39.0, "Sb": 20.0, "Se": 19.0}, "method": "One cell of this glass, which learned potentials quenched from the melt and DFT then relaxed. One cell's values scatter about the glass's. The melts were cooled under a load, which was chosen to bring six trial glasses near their measured densities. So fast a quench leaves more disorder than a real glass has, and the composition may really crystallise or unmix. VASP then calculated the cells in r²SCAN+rVV10 at one k-point, without spin. A cell counts as relaxed if no force is over 0.15 eV/Å. A learned potential proposes how the ions follow a strain or a field, and directions in which it slides are pinned. That can leave one cell's modulus a fifth too high. The moduli are Voigt's averages, an upper bound. Neighbours are counted within 0.4 Å of the sum of their covalent radii but not across four-membered rings, and their means are over the atoms. The mean bond length averages each kind of bond's median. The formation energy is from the elements' crystals and molecules, whose runs had their own cutoff and k-meshes, with no correction. The electrons' responses are plain r²SCAN's. The spectrum is of independent electrons on a finer mesh, with the empty bands raised by HSE06's shift. Tauc's line is fitted where α is 100,000 to 400,000 per cm. The index is at 1550 nm, from that spectrum alone. The index leaves out the defects' absorption, below the Tauc gap or under 0.25 eV in r²SCAN. A nearly gapless cell's index can be a fifth from the others'.", "check_against_measurements": {"summary": "Against measurements on chalcogenide films and glasses, this method's mean error, and its root-mean-square error in a change, were: density 3% low and 4% (32 cases, and 1 with no value); Young's modulus 14% low and 20% (32 cases); index 7% high and 11% (18 cases); dielectric constant κ 4% high and 24% (8 cases, and 2 with no value); Tauc gap 22% low and 29% (27 cases). Over amorphous materials of all sorts, they were 1% high and 2% for 50 bond lengths, and 1% high and 13% for 53 coordination numbers. Between like materials the Tauc gap did no better than predicting no change. There were too few cases to judge dielectric constant κ. No formation energy or thermal conductivity was compared.", "properties": {"density": {"bar": "met", "least_change_taken_as_resolved": "10%"}, "Young's modulus": {"bar": "missed, with an error in a change of 20%, against a bar of 13% and 44% for predicting no change", "least_change_taken_as_resolved": "22%"}, "refractive index": {"bar": "missed, with an error in a change of 11%, against a bar of 3.5% and 22% for predicting no change", "least_change_taken_as_resolved": "13%"}, "mean bond length": {"bar": "missed, with an error in a change of 2.7% among films, against a bar of 2% and 22% for predicting no change", "least_change_taken_as_resolved": "4%"}, "mean coordination number": {"bar": "missed, with an error in a change of 13% (15% among films), against a bar of 10% and 69% for predicting no change", "least_change_taken_as_resolved": "17%"}}, "failed": {"Tauc gap, between like materials": "an error in a change of 29%, against a bar of 9% and 24% for predicting no change"}}, "atoms_in_the_cell": {"Ge": 22, "S": 39, "Sb": 20, "Se": 19}, "density_g_per_cm3": 4.109, "youngs_modulus_gpa": 22.728, "mean_coordination": 2.64, "mean_bond_length_angstrom": 2.421, "formation_energy_ev_per_atom": -0.199, "static_dielectric_constant": 14.853, "refractive_index": 2.818, "tauc_gap_ev": 1.638, "bulk_modulus_gpa": 17.293, "shear_modulus_gpa": 8.872, "electronic_dielectric_constant": 7.845, "hse06_gap_between_levels_at_gamma_ev": 0.846, "failures": [], "structure_from_the_learned_potential": {"cubic_cell_side_angstrom": 13.946, "positions_angstrom": {"Ge": [[8.082, 12.045, 10.15], [6.624, 9.421, 4.983], [7.571, 5.768, 1.681], [3.272, 3.914, 3.099], [5.53, 4.872, 10.654], [2.953, 5.069, 10.388], [13.685, 1.367, 12.467], [10.228, 7.731, 13.813], [11.379, 1.344, 5.255], [3.154, 3.734, 7.41], [8.5, 13.322, 13.132], [9.041, 7.633, 7.892], [6.321, 2.828, 2.97], [8.995, 4.476, 12.742], [4.156, 7.92, 8.068], [6.913, 1.871, 11.481], [13.321, 5.288, 6.087], [0.592, 11.497, 5.607], [7.594, 12.377, 6.286], [3.479, 10.403, 13.409], [11.656, 12.049, 4.106], [3.752, 11.315, 6.941]], "S": [[13.887, 3.627, 7.478], [9.154, 12.885, 7.921], [4.934, 2.843, 11.903], [9.518, 12.733, 1.03], [5.811, 6.513, 2.786], [11.241, 10.291, 2.812], [2.602, 9.474, 7.405], [10.202, 13.737, 4.157], [4.46, 7.432, 11.672], [13.435, 7.235, 7.283], [10.176, 6.283, 12.053], [3.186, 13.096, 8.105], [12.946, 0.344, 6.459], [3.979, 10.844, 11.229], [8.082, 11.305, 4.482], [1.168, 6.108, 11.331], [1.719, 8.97, 13.282], [2.074, 3.027, 9.526], [11.527, 4.821, 1.276], [13.795, 12.64, 3.499], [10.257, 5.774, 8.048], [2.677, 6.06, 8.306], [10.131, 2.719, 6.518], [6.704, 0.462, 6.098], [1.239, 5.305, 4.777], [2.704, 7.997, 2.883], [7.081, 5.461, 13.477], [1.16, 5.25, 1.066], [8.298, 3.836, 2.643], [6.291, 0.611, 2.768], [9.721, 13.249, 11.281], [4.956, 3.394, 1.252], [1.742, 2.328, 12.946], [4.916, 7.137, 6.081], [11.706, 11.07, 6.116], [9.199, 9.508, 12.95], [7.169, 6.853, 8.892], [0.463, 9.339, 4.717], [7.601, 1.385, 13.526]], "Sb": [[0.666, 11.717, 11.653], [4.025, 7.047, 1.078], [12.02, 8.931, 4.884], [10.634, 2.811, 0.186], [0.659, 2.006, 5.663], [2.196, 8.354, 10.921], [8.15, 10.622, 0.938], [4.341, 0.924, 1.244], [10.853, 4.698, 5.08], [12.4, 6.251, 9.274], [6.683, 5.571, 6.728], [5.637, 9.026, 10.263], [3.248, 0.544, 5.924], [12.412, 11.769, 13.539], [13.138, 5.571, 13.523], [7.972, 1.206, 8.046], [11.677, 8.823, 10.586], [2.947, 1.273, 11.083], [0.362, 10.843, 1.623], [0.576, 6.774, 2.904]], "Se": [[6.695, 11.81, 13.024], [5.132, 3.518, 4.866], [12.552, 8.13, 0.143], [12.038, 2.877, 3.595], [13.008, 0.234, 0.446], [9.272, 7.387, 2.041], [3.243, 11.978, 4.716], [6.314, 0.107, 9.962], [5.147, 9.408, 0.825], [2.479, 1.48, 2.97], [13.678, 10.198, 9.676], [5.51, 3.641, 8.347], [6.119, 10.703, 7.334], [9.926, 9.606, 8.784], [0.12, 0.107, 10.492], [2.446, 12.257, 0.59], [8.556, 7.881, 5.571], [11.987, 2.899, 11.862], [8.385, 3.502, 10.578]]}}, "structure_relaxed_by_dft": {"cubic_cell_side_angstrom": 13.995, "positions_angstrom": {"Ge": [[8.054, 12.177, 10.057], [6.633, 9.473, 5.047], [7.573, 5.7, 1.643], [3.212, 3.979, 3.036], [5.634, 4.758, 10.472], [3.135, 4.939, 10.252], [13.816, 1.329, 12.446], [10.183, 7.726, 13.837], [11.219, 1.488, 5.262], [3.308, 3.303, 7.308], [8.507, 13.355, 13.109], [9.12, 7.586, 7.98], [6.298, 2.826, 2.94], [9.034, 4.447, 12.686], [4.119, 7.994, 8.201], [6.945, 1.815, 11.465], [13.434, 5.501, 6.151], [0.9, 11.6, 5.493], [7.567, 12.435, 6.331], [3.455, 10.305, 13.518], [11.832, 12.24, 4.082], [3.788, 11.338, 6.937]], "S": [[13.836, 3.805, 7.584], [9.185, 12.945, 7.861], [4.978, 2.876, 11.888], [9.571, 12.694, 0.92], [5.838, 6.466, 2.753], [11.402, 10.434, 2.826], [2.612, 9.597, 7.707], [10.373, 13.899, 3.877], [4.572, 7.336, 11.756], [13.427, 7.464, 7.361], [10.207, 6.302, 12.069], [3.166, 13.05, 8.232], [12.824, 0.496, 6.498], [3.898, 10.724, 11.309], [8.083, 11.347, 4.533], [1.73, 5.58, 11.897], [1.805, 8.77, 13.656], [2.175, 2.959, 9.441], [11.54, 4.747, 1.174], [0.005, 12.734, 3.417], [10.384, 5.786, 8.417], [2.448, 6.51, 8.742], [9.625, 2.624, 6.338], [6.591, 0.402, 6.155], [1.374, 5.513, 4.971], [2.804, 7.973, 3.079], [7.124, 5.374, 13.475], [1.056, 5.304, 1.201], [8.315, 3.786, 2.626], [6.194, 0.623, 2.732], [9.716, 13.352, 11.248], [4.929, 3.44, 1.231], [1.82, 2.268, 12.919], [4.784, 7.109, 6.224], [11.804, 11.372, 6.121], [9.1, 9.462, 12.958], [7.194, 6.846, 8.906], [0.415, 9.399, 4.734], [7.629, 1.385, 13.539]], "Sb": [[0.672, 11.677, 11.632], [3.916, 7.1, 1.157], [12.009, 9.141, 5.025], [10.693, 2.768, 0.029], [0.504, 2.164, 5.81], [2.163, 7.921, 11.232], [8.106, 10.64, 0.9], [4.22, 1.001, 1.222], [11.374, 5.409, 4.575], [12.48, 6.517, 9.415], [6.678, 5.621, 6.673], [5.615, 9.023, 10.365], [3.042, 0.742, 6.37], [12.461, 11.781, 13.565], [13.175, 5.651, 13.593], [8.154, 1.328, 7.849], [11.615, 9.083, 10.592], [3.056, 1.248, 11.031], [0.342, 10.824, 1.673], [0.513, 6.856, 3.086]], "Se": [[6.675, 11.863, 13.07], [5.111, 3.58, 4.818], [12.493, 8.207, 0.156], [12.142, 3.063, 3.744], [13.136, 0.189, 0.385], [9.267, 7.334, 2.001], [3.384, 11.526, 4.655], [6.238, 0.03, 10.128], [5.171, 9.424, 0.881], [2.361, 1.62, 2.882], [13.676, 10.315, 9.638], [5.686, 3.496, 8.224], [6.159, 10.694, 7.37], [9.967, 9.66, 8.653], [0.209, 0.036, 10.494], [2.444, 12.215, 0.559], [8.578, 7.844, 5.667], [12.185, 2.958, 11.851], [8.435, 3.46, 10.546]]}}, "run_times": ["melt and quench on a learned NEP in LAMMPS, and an anneal on PET-MAD-S 1.6, 6 runs (100 atoms): 959 to 1,001 s each on 4 vCPUs (AMD EPYC).", "r²SCAN+rVV10 relaxation in VASP, 6 runs (100 atoms): 412 to 3,378 s each on 16 vCPUs (AMD EPYC, Intel Xeon).", "r²SCAN response to a field in VASP, 4 runs (100 atoms): 1,427 to 3,302 s each on 16 vCPUs (AMD EPYC).", "r²SCAN+rVV10 force constants in VASP, 4 runs (100 atoms): 411 to 780 s each on 16 vCPUs (AMD EPYC, Intel Xeon).", "r²SCAN+rVV10 elastic constants in VASP, 5 runs (100 atoms): 642 to 1,162 s each on 16 vCPUs (AMD EPYC, Intel Xeon).", "HSE06 levels in VASP, 4 runs (100 atoms): 145 to 196 s each on 16 vCPUs (AMD EPYC, Intel Xeon).", "r²SCAN optical spectrum in VASP, 4 runs (100 atoms): 452 to 703 s each on 16 vCPUs (AMD EPYC, Intel Xeon).", "r²SCAN+rVV10 elastic constants in VASP, with no result: 233 s on 16 vCPUs (AMD EPYC)."]}